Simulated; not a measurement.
{"formula": "GdNi4As2", "space_group": "P4_2/mnm", "property": "Mössbauer parameters", "of": {"nucleus": "155Gd"}, "method": {"name": "r²SCAN", "program": "dft", "known_error": "In our tests its isomer shifts missed 17 measured ones by 0.02 mm/s on average, of a range of 0.7."}, "notes": ["The parameters are for atoms at rest. Velocities are for the γ ray of 86.5 keV. The coupling is eQVzz, for the ground level's tabulated quadrupole moment Q of +1270 mb (Stone, IAEA, INDC(NDS)-0833, 2021).", "The isomer shift is against a source in SmPd₃, from the density at the nucleus by a straight line that is fitted to the measured shifts of 17 sites. Thirteen of those sites are in closely related silicides, and none is in an oxide. In our tests on three metals, Vzz was 0.4 to 1.6 times the measured one.", "Spin–orbit coupling is left out, which can move the gradients at and beside Gd. In our tests it moved some heavy elements' by next to nothing, and Bi's in Bi₂Se₃ by over half.", "The gradients are those of the magnetic state, whose order, uneven filling of the orbitals or slight distortion can give a site a gradient or an asymmetry that the structure's symmetry forbids.", "The remaining notes are on the crystal's structure and ground state.", "A non-collinear magnetic order, of which none was calculated, may be lower.", "r²SCAN can choose the wrong magnetic order in a metal."], "values": {"sites": {"Gd": {"isomer_shift_mm_per_s": 0.55, "quadrupole_coupling_mm_per_s": -2.33, "Vzz_1e21_V_per_m2": -5.3, "asymmetry": 0.42, "Vzz_axis": "at right angles to c (towards a neighbouring As)"}}}, "structure": {"cell": {"a": 7.253, "c": 3.731}, "sites": [["Gd", "2a", 0, 0, 0], ["Ni", "8i", 0.153, 0.5872, 0], ["As", "4f", 0.2812, 0.2812, 0]], "relaxed_in": "r²SCAN", "starting_structure": "a calculated one from the Open Quantum Materials Database"}, "ground_state": {"method": "r²SCAN", "program": "dft", "energy_above_hull_meV_per_atom": 15, "magnetic_order": "antiferromagnetic"}, "notes_on_the_results": {"notes": ["No hyperfine field is given, since in our tests at Eu and Gd its contact part was 3 to 8 times the whole measured field."]}, "run_times": {"this_property": ["r²SCAN single point with electric field gradients, 2 runs (14 atoms, spin-polarised): 81 s (448 k-points) and 2.4 min (980 k-points) on 16 vCPUs (AMD EPYC)."]}}